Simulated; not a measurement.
{"film": "amorphous In–Ga oxide (In:Ga = 1:2)", "defect": "one added H", "series": "Added H atoms in amorphous In–Ga oxide (In:Ga = 1:2), from site to site", "method": "Plane-wave PAW DFT in our DFT code, at the one k-point (¼, ¼, ¼) and at the film's own fixed lattice. r²SCAN found the structures, with the middle of a smooth cutoff at 330 eV in the searches and then at 540 eV. HSE06, DD-PBE0 and HISS are single points at those structures, at 510 eV. DD-PBE0 has 1/ε∞ = 0.284 of exact exchange, by the film's calculated ε∞, and HISS is a double range-separated hybrid. An even number of electrons was relaxed without spin, and then tested for a lower magnetic state in r²SCAN, but in the hybrids only at saddles with a narrow gap. \"HSE06, relaxed\" is no single point, but has each structure converged again in HSE06. At each charge DFT relaxed starting structures about the site, and for a full shell that stayed there a learned potential proposed more. The lowest form at the site was taken, which needn't be the lowest in the cell. Where hops were searched, it then settled, step by step, into any lower minimum that it reaches with its electrons kept, either over less than 0.2 eV or, if that minimum is no hop away, by a way no higher than its lowest hop. Values are for the settled form unless they say otherwise. H was searched throughout one sphere, of radius 3.5 Å about an O, so its forms lie at different places. At +1 it's a hydroxyl. At −1 it was searched as H⁻ on metal, and separately as a hydroxyl beside two electrons that metals trap within 4.2 Å of the H, and a level takes the lower of those in each method unless it says otherwise. That second search mostly began by drawing two metals together as the O between them made way. It had no learned potential, hops or settling, so how fast its form arises is unknown, and charge 0 wasn't started from it. A hop moves an O or H by over 1.5 Å to another site, or changes what an H is bonded to. It keeps any trapped electrons at every minimum and saddle on its way, and in r²SCAN has a barrier back of at least 0.15 eV. Its barrier is r²SCAN's highest saddle over the start, with no zero-point energy or correction for images. Where it has several, those within 0.1 eV of that one were tested too, and some lower ones, as where its prefactor is large. Its rate adds the waiting time over any of them that lengthens the wait by a quarter or more in some method. An untested one may still be the slowest. A rate is along that one way, and counts no time in any minimum but the start. A hop's end may fall further. A single hop may be undone, so these aren't the activation energies of diffusion. Climbing-image nudged elastic bands (NEBs) ran towards the likeliest neighbouring minima. A saddle was sought at each hump, and any that converged was relaxed down both sides, until saddles, or NEBs with no hump, joined the two ends, or a few rounds had run. The lowest hops found are given, with each sort of end in turn. Rates are from harmonic transition-state theory with quantum modes and no thermal expansion, times Skodje and Truhlar's tunnelling factor for a parabolic barrier. A prefactor is one saddle's rate divided by exp(−barrier/kT), so it includes the zero-point energy, which the barrier leaves out. Every method's rate has r²SCAN's prefactor, in which any other mode within 15 cm⁻¹ of zero counts as 15. The modes are the whole cell's, at the lower cutoff. Structures and charges are r²SCAN's. In, Ga and Zn count as bonded to O within 2.65, 2.35 and 2.5 Å, and to H within 2.45, 2.2 and 2.25. A bond to O is broken or made if it passes that by 0.15 Å on both sides. Coordinates are in Å from the O, the vacant site, the H or the middle of two H.", "film's_making": "The film is modelled by 8 cubic, periodic and stoichiometric cells of 180 atoms, with no surface and no hydrogen of their own. A learned potential cooled each from a melt, at 10 K/ps from 1,900 to 700 K, at no pressure. r²SCAN relaxed the cells to zero pressure, though a cube keeps a shear stress of about 1 GPa, and aged them: it put a vacancy (neutral, and +2) or a proton at each O, or a hydride beside each metal atom, relaxed, undid that and relaxed again, and kept any form that was over 0.04 eV lower with no O–O or metal–metal bond. A wider search can still find lower ones. A sputtered or ALD film isn't made so, and its structure may differ.", "known_errors": "At 34 sites r²SCAN's search was repeated with twice the effort and another seed. Of their 50 lowest barriers, 37 stayed within 0.05 eV. The rest moved by a median of 24%, and three several-fold, mostly as the defect began in another form. At the full cutoff and with opposite finite differences, 12 hops' r²SCAN prefactors moved by 0.08 of a decade (root mean square; 20%), but the harmonic approximation itself wasn't tested. Converged again in cells eight times as large, in r²SCAN at the lower cutoff, 61 barriers moved by 0.10 eV (root mean square; 12% of their mean), and most where the defect rearranges the film widely. Nine more had saddles whose filled level lay over r²SCAN's conduction edge or within 0.3 eV of it, and at least four of those ionised. Even with their electrons kept at the defect, the nine fell by 25% on average (17% in HSE06 at those structures), and two by over 75%. At the same structures, 31 r²SCAN barriers differed in VASP by 0.05 eV (root mean square; 6%). Against the RPA at the same structures, 36 barriers of defects with H were on average 12% lower in r²SCAN, and 7 to 8% in HSE06 and DD-PBE0, while HISS's scattered by 12%. For 24 of bare vacancies, the root mean square difference was 5% in HSE06 and DD-PBE0, 10% in r²SCAN and 14% in HISS. ", "lab_check": "We found no measurement of single hops in a film, or of H⁻'s, so only H⁺'s long-range diffusion was tested. For H⁺ in crystalline In₂O₃, HSE06's diffusivity at 450 °C was 6 times the measured one, within our bar of 30 times, but its activation energy was 44% (0.21 eV) too high, which misses our bar of 25%. In amorphous InGaZnO₄, HSE06's diffusivity (a geometric mean of eight cells) was off from four measured ones by a factor of 12 (from the logarithms' root mean square), within the bar of 30, being about 12 times too low at 100 °C and 19 times too high at 400. Its activation energy was 54% (0.44 eV) over the slope through those four, which misses the bar of 25%, and the other methods' were 46 to 68% over. The search was widened after the first comparison, in which HSE06 had a factor of 14 and 61%. The four are from one study, by way of a later paper's figure, of films rich in H whose ratio we took to be 1:1:1, and don't lie on one line: deuterium's slope up to 200 °C is 0.89 eV, and H's from 300 °C is 1.29. In crystalline ZnO, where we set no bar as measured slopes disagree, HSE06's diffusivity at 300 °C was about 85 times two measured ones, which traps may lower. Models of films' anneals and transistors' drift that were built on like calculations have missed their tests against measurements.", "cell": {"atoms": "In24 Ga48 O108", "side_Å": 13.07, "film's_density_g/cm³": 5.82}, "site": "cell 6, site 135, an O that was chosen at random, apart from its cell's others", "charges": [{"charge": "+1", "start": {"hydrogen_is": "a hydroxyl", "hydrogen": [{"nearest_O_Å": 1.003, "next_O_Å": 1.59, "between_those_O_Å": 2.58, "nearest_O's_metals": "Ga at 1.85 Å (4 O), In at 2.20 Å (6 O)", "Bader_charge_e": 0.63}]}, "search": "36 relaxations at neighbouring places, 65 NEBs and 74 saddles", "hops": [{"hop": "the proton moves to another O", "saddles_on_the_way": 3, "at_the_highest": "a rearrangement on the way", "H_moves_Å": [2.37], "film's_change": {"furthest_move": "O by 1.29 Å", "move_over_0.5_Å": "1 O and 2 Ga", "bonds_broken": "2 In–O and 2 Ga–O", "bonds_made": "1 In–O and 2 Ga–O"}, "saddle": {"its_unstable_mode_moves_most": "Ga", "hydrogen": [{"nearest_O_Å": 1.004, "next_O_Å": 1.67, "between_those_O_Å": 2.67, "nearest_O's_metals": "Ga at 1.87 Å (4 O), In at 2.26 Å (5 O), In at 2.44 Å (6 O)", "Bader_charge_e": 0.61}], "moving_O's_metals": "Ga at 1.83 Å (4 O), In at 2.09 Å (6 O)", "atoms_within_3.5_Å_of_the_moving_O_xyz": "O 0.00 0.00 0.00; Ga -1.47 -0.40 -1.02; In 0.90 -1.80 0.56; Ga 0.03 1.77 1.75; O -1.53 2.29 0.89; O -2.20 1.25 -1.56; O 0.22 -2.76 -1.20; O 2.50 -0.45 1.65; In 1.68 1.15 -2.33; O -1.00 -2.78 1.00; O 0.72 2.83 -1.50; O 0.29 0.66 3.23; O -3.01 -1.30 -0.46; O 1.66 2.52 1.44; O -1.57 -0.95 -2.82; O -2.65 -0.12 2.08; O 3.15 1.23 -0.84; O 1.27 -0.81 -3.15", "imaginary_wavenumber_cm⁻¹": 69}, "end": {"hydrogen_is": "a hydroxyl", "hydrogen": [{"nearest_O_Å": 0.998, "next_O_Å": 1.68, "between_those_O_Å": 2.68, "nearest_O's_metals": "Ga at 1.87 Å (4 O), In at 2.27 Å (5 O), In at 2.45 Å (6 O)", "Bader_charge_e": 0.61}]}, "end_over_the_start_eV": {"r²SCAN": 0.75, "HSE06": 0.81, "DD-PBE0": 0.83, "HISS": 0.92, "HSE06, relaxed": 0.8}, "barrier_eV": {"r²SCAN": 0.91, "HSE06": 0.97, "DD-PBE0": 1.01, "HISS": 1.13, "HSE06, relaxed": 0.97}, "barrier's_range_across_methods": {"eV": 0.23, "percent_of_their_mean": 23}, "zero-point_change_eV": -0.02, "rates": {"100 °C": {"prefactor_THz": 3.5, "log10_of_the_rate_per_second": {"r²SCAN": 0.3, "HSE06": -0.6, "DD-PBE0": -1.1, "HISS": -2.8, "HSE06, relaxed": -0.6}, "range_in_decades": 3.1, "H's_rate_over_D's": 0.9}, "250 °C": {"prefactor_THz": 3.5, "log10_of_the_rate_per_second": {"r²SCAN": 3.8, "HSE06": 3.2, "DD-PBE0": 2.8, "HISS": 1.6, "HSE06, relaxed": 3.1}, "range_in_decades": 2.2, "H's_rate_over_D's": 0.9}, "400 °C": {"prefactor_THz": 3.5, "log10_of_the_rate_per_second": {"r²SCAN": 5.8, "HSE06": 5.2, "DD-PBE0": 5.0, "HISS": 4.1, "HSE06, relaxed": 5.2}, "range_in_decades": 1.7, "H's_rate_over_D's": 1.0}}}, {"hop": "the proton moves to another O", "saddles_on_the_way": 4, "H_moves_Å": [3.15], "film's_change": {"furthest_move": "Ga by 1.23 Å", "move_over_0.5_Å": "2 Ga and 1 O", "bonds_broken": "3 Ga–O", "bonds_made": "3 Ga–O"}, "saddle": {"its_unstable_mode_moves_most": "H", "hydrogen": [{"nearest_O_Å": 1.219, "next_O_Å": 1.23, "between_those_O_Å": 2.34, "nearest_O's_metals": "Ga at 1.92 Å (5 O), Ga at 1.97 Å (5 O), In at 2.23 Å (6 O)", "Bader_charge_e": 0.61}], "atoms_within_3.5_Å_of_the_moving_H_xyz": "H 0.00 0.00 0.00; O -1.01 0.64 0.24; O 0.60 -0.72 -0.80; Ga -1.18 -0.05 -1.60; O -0.02 -0.81 2.28; Ga 0.88 -2.29 0.13; O 0.21 1.54 -1.92; Ga -0.92 0.94 2.13; O 1.67 1.90 0.42; In -0.38 2.76 -0.10; In 2.28 1.08 -1.42; O -0.78 -2.97 0.59; O -2.67 -1.30 -1.50; O 2.39 -2.16 1.11; In -1.68 -2.01 2.26", "imaginary_wavenumber_cm⁻¹": 924}, "end": {"hydrogen_is": "a hydroxyl", "hydrogen": [{"nearest_O_Å": 0.985, "next_O_Å": 1.82, "between_those_O_Å": 2.54, "nearest_O's_metals": "Ga at 1.99 Å (5 O), Ga at 2.03 Å (5 O), In at 2.32 Å (6 O)", "Bader_charge_e": 0.61}]}, "end_over_the_start_eV": {"r²SCAN": 0.67, "HSE06": 0.67, "DD-PBE0": 0.68, "HISS": 0.7, "HSE06, relaxed": 0.67}, "barrier_eV": {"r²SCAN": 0.91, "HSE06": 0.94, "DD-PBE0": 0.96, "HISS": 1.04, "HSE06, relaxed": 0.94}, "barrier's_range_across_methods": {"eV": 0.13, "percent_of_their_mean": 14}, "zero-point_change_eV": -0.09, "rates": {"100 °C": {"prefactor_THz": 180.0, "log10_of_the_rate_per_second": {"r²SCAN": 2.0, "HSE06": 1.6, "DD-PBE0": 1.3, "HISS": 0.2, "HSE06, relaxed": 1.6}, "range_in_decades": 1.8, "H's_rate_over_D's": 3.6}, "250 °C": {"prefactor_THz": 70.0, "log10_of_the_rate_per_second": {"r²SCAN": 5.1, "HSE06": 4.8, "DD-PBE0": 4.6, "HISS": 3.8, "HSE06, relaxed": 4.8}, "range_in_decades": 1.3, "H's_rate_over_D's": 2.5}, "400 °C": {"prefactor_THz": 43.0, "log10_of_the_rate_per_second": {"r²SCAN": 6.8, "HSE06": 6.6, "DD-PBE0": 6.4, "HISS": 5.8, "HSE06, relaxed": 6.6}, "range_in_decades": 1.0, "H's_rate_over_D's": 2.0}}}, {"hop": "the proton moves to another O", "saddles_on_the_way": 4, "H_moves_Å": [3.19], "film's_change": {"furthest_move": "Ga by 1.03 Å", "move_over_0.5_Å": "2 Ga, 2 O and 1 In", "bonds_broken": "2 In–O and 3 Ga–O", "bonds_made": "2 In–O and 3 Ga–O"}, "saddle": {"its_unstable_mode_moves_most": "H", "hydrogen": [{"nearest_O_Å": 1.121, "next_O_Å": 1.34, "between_those_O_Å": 2.43, "nearest_O's_metals": "Ga at 1.87 Å (4 O), Ga at 1.92 Å (5 O)", "Bader_charge_e": 0.61}], "atoms_within_3.5_Å_of_the_moving_H_xyz": "H 0.00 0.00 0.00; O 0.18 -0.27 -1.08; O -0.24 -0.09 1.32; Ga 0.73 -1.90 -0.35; Ga -1.40 0.61 -1.76; O -1.68 1.65 -0.25; Ga -1.05 1.57 1.67; O -0.86 -2.60 0.25; O 2.22 -1.58 0.62; In -1.79 -1.36 1.74; O 1.53 2.46 0.04; O 0.15 2.12 -2.26; In 2.25 1.85 -1.85; O -2.82 -0.74 -1.89; In -0.46 3.41 -0.50", "imaginary_wavenumber_cm⁻¹": 319}, "end": {"hydrogen_is": "a hydroxyl", "hydrogen": [{"nearest_O_Å": 0.978, "next_O_Å": 1.97, "between_those_O_Å": 2.91, "nearest_O's_metals": "Ga at 2.00 Å (5 O), In at 2.12 Å (5 O)", "Bader_charge_e": 0.59}]}, "end_over_the_start_eV": {"r²SCAN": 0.63, "HSE06": 0.67, "DD-PBE0": 0.66, "HISS": 0.64, "HSE06, relaxed": 0.67}, "barrier_eV": {"r²SCAN": 0.93, "HSE06": 0.96, "DD-PBE0": 0.96, "HISS": 0.99, "HSE06, relaxed": 0.96}, "barrier's_range_across_methods": {"eV": 0.06, "percent_of_their_mean": 7}, "zero-point_change_eV": -0.06, "rates": {"100 °C": {"prefactor_THz": 12.0, "log10_of_the_rate_per_second": {"r²SCAN": 0.5, "HSE06": 0.1, "DD-PBE0": 0.1, "HISS": -0.4, "HSE06, relaxed": 0.1}, "range_in_decades": 0.9, "H's_rate_over_D's": 2.2}, "250 °C": {"prefactor_THz": 7.1, "log10_of_the_rate_per_second": {"r²SCAN": 3.9, "HSE06": 3.6, "DD-PBE0": 3.6, "HISS": 3.3, "HSE06, relaxed": 3.6}, "range_in_decades": 0.6, "H's_rate_over_D's": 1.8}, "400 °C": {"prefactor_THz": 5.3, "log10_of_the_rate_per_second": {"r²SCAN": 5.8, "HSE06": 5.6, "DD-PBE0": 5.5, "HISS": 5.3, "HSE06, relaxed": 5.5}, "range_in_decades": 0.5, "H's_rate_over_D's": 1.6}}}], "notes": ["It also shifts to and from a neighbouring place, over less than 0.2 eV and with too low a barrier back to count as a hop."]}, {"charge": "−1", "start": {"hydrogen_is": "H on metal", "hydrogen": [{"nearest_O_Å": 2.376, "its_metals": "In at 1.77 Å (5 O)", "Bader_charge_e": -0.42}]}, "search": "22 relaxations at neighbouring places, 15 NEBs and 20 saddles", "ionising": "It can give electrons to the conduction band, as it becomes a hydroxyl. In r²SCAN the lowest such way found has its top 0.91 eV over the start. That is only an upper bound, and has no rate, since the band lies well over its true edge at this k-point.", "hops": [{"hop": "H moves among the metals", "saddles_on_the_way": 2, "at_the_highest": "a rearrangement on the way", "H_moves_Å": [2.63], "film's_change": {"furthest_move": "O by 1.90 Å", "move_over_0.5_Å": "2 O", "bonds_broken": "1 In–O", "bonds_made": "1 In–O"}, "saddle": {"its_unstable_mode_moves_most": "O", "hydrogen": [{"nearest_O_Å": 2.472, "its_metals": "In at 1.88 Å (5 O), Ga at 1.91 Å (4 O)", "Bader_charge_e": -0.48}], "moving_O's_metals": "Ga at 1.78 Å (4 O), Ga at 1.78 Å (4 O)", "atoms_within_3.5_Å_of_the_moving_O_xyz": "O 0.00 0.00 0.00; Ga 1.71 0.30 0.38; Ga -1.52 -0.04 0.93; Ga -1.33 -0.36 -2.04; H -0.39 -0.62 2.36; O -2.30 0.59 -0.74; O 0.27 0.18 -2.72; O 1.90 2.06 -0.34; O -1.41 -2.08 -1.30; O 2.61 -0.91 -0.60; O 2.22 0.52 2.12; Ga 0.11 -3.05 -0.83; In 0.20 3.07 -1.22; O -2.87 -1.36 1.07; O -2.32 0.97 2.34; O 1.03 -3.28 0.66", "imaginary_wavenumber_cm⁻¹": 88}, "end": {"hydrogen_is": "H on metal", "hydrogen": [{"nearest_O_Å": 2.48, "its_metals": "Ga at 1.79 Å (4 O), In at 2.03 Å (5 O)", "Bader_charge_e": -0.49}]}, "end_over_the_start_eV": {"r²SCAN": 0.17, "HSE06": 0.2, "DD-PBE0": 0.19, "HISS": 0.15, "HSE06, relaxed": 0.19}, "barrier_eV": {"r²SCAN": 0.52, "HSE06": 0.49, "DD-PBE0": 0.46, "HISS": 0.38, "HSE06, relaxed": 0.48}, "barrier's_range_across_methods": {"eV": 0.14, "percent_of_their_mean": 31}, "zero-point_change_eV": 0.02, "other_saddles_that_slow_it": [{"over_r²SCAN's_highest_eV": {"r²SCAN": 0.0, "HSE06": 0.06, "DD-PBE0": 0.1, "HISS": 0.26}, "imaginary_wavenumber_cm⁻¹": 179, "zero-point_change_eV": -0.02, "prefactor_THz": {"100 °C": 3.4, "250 °C": 3.1, "400 °C": 2.9}}], "rates": {"100 °C": {"prefactor_THz": 2.7, "log10_of_the_rate_per_second": {"r²SCAN": 5.2, "HSE06": 5.1, "DD-PBE0": 4.9, "HISS": 4.0, "HSE06, relaxed": 5.3}, "range_in_decades": 1.3, "H's_rate_over_D's": 1.1}, "250 °C": {"prefactor_THz": 3.0, "log10_of_the_rate_per_second": {"r²SCAN": 7.2, "HSE06": 7.1, "DD-PBE0": 7.0, "HISS": 6.4, "HSE06, relaxed": 7.2}, "range_in_decades": 0.9, "H's_rate_over_D's": 1.1}, "400 °C": {"prefactor_THz": 3.2, "log10_of_the_rate_per_second": {"r²SCAN": 8.3, "HSE06": 8.3, "DD-PBE0": 8.2, "HISS": 7.7, "HSE06, relaxed": 8.3}, "range_in_decades": 0.6, "H's_rate_over_D's": 1.1}}, "notes": ["Its rates, and H's over D's (in r²SCAN), count the other saddle given too, while the barrier and the prefactor beside them are those of r²SCAN's highest alone. A height over it is from single points at both saddles, as the search left them, with spin tested only at a narrow gap. Relaxed HSE06 takes HSE06's."]}, {"hop": "H moves among the metals", "saddles_on_the_way": 1, "H_moves_Å": [3.54], "film's_change": {"furthest_move": "O by 0.53 Å", "move_over_0.5_Å": "2 O", "bonds_broken": "1 Ga–O"}, "saddle": {"its_unstable_mode_moves_most": "H", "hydrogen": [{"nearest_O_Å": 2.286, "its_metals": "In at 2.02 Å (5 O), In at 2.08 Å (5 O)", "Bader_charge_e": -0.46}], "atoms_within_3.5_Å_of_the_moving_H_xyz": "H 0.00 0.00 0.00; In -0.99 -0.16 1.76; In -1.16 -0.48 -1.66; Ga 1.31 1.78 0.24; O 1.04 0.89 1.83; O -2.29 -0.07 0.14; O 0.52 -1.94 -1.14; O 2.15 0.68 -1.08; Ga 2.17 -1.17 -0.66; O -0.40 2.63 0.16; O -0.71 1.62 -2.48; O 3.02 -1.35 0.94", "imaginary_wavenumber_cm⁻¹": 215}, "end": {"hydrogen_is": "H on metal", "hydrogen": [{"nearest_O_Å": 2.277, "its_metals": "Ga at 1.64 Å (4 O), In at 1.89 Å (5 O)", "Bader_charge_e": -0.45}]}, "end_over_the_start_eV": {"r²SCAN": 0.33, "HSE06": 0.34, "DD-PBE0": 0.35, "HISS": 0.34, "HSE06, relaxed": 0.34}, "barrier_eV": {"r²SCAN": 0.87, "HSE06": 0.88, "DD-PBE0": 0.89, "HISS": 0.97, "HSE06, relaxed": 0.88}, "barrier's_range_across_methods": {"eV": 0.1, "percent_of_their_mean": 12}, "zero-point_change_eV": -0.05, "rates": {"100 °C": {"prefactor_THz": 110.0, "log10_of_the_rate_per_second": {"r²SCAN": 2.3, "HSE06": 2.1, "DD-PBE0": 2.0, "HISS": 0.9, "HSE06, relaxed": 2.1}, "range_in_decades": 1.4, "H's_rate_over_D's": 1.4}, "250 °C": {"prefactor_THz": 87.0, "log10_of_the_rate_per_second": {"r²SCAN": 5.6, "HSE06": 5.5, "DD-PBE0": 5.3, "HISS": 4.6, "HSE06, relaxed": 5.4}, "range_in_decades": 1.0, "H's_rate_over_D's": 1.3}, "400 °C": {"prefactor_THz": 78.0, "log10_of_the_rate_per_second": {"r²SCAN": 7.4, "HSE06": 7.3, "DD-PBE0": 7.2, "HISS": 6.6, "HSE06, relaxed": 7.3}, "range_in_decades": 0.8, "H's_rate_over_D's": 1.2}}}]}], "note_on_the_runs": "A run of rough relaxations has up to four, with the time of all and the steps of the longest.", "run_times": ["rough r²SCAN relaxations of a search, in our DFT code, 18 runs (181 atoms): 179 to 988 s each on 4 vCPUs (AMD EPYC, Intel Xeon).", "rough r²SCAN bands, with their saddles and descents, in our DFT code, 28 runs (181 atoms): 318 to 2,562 s each on 8 vCPUs (AMD EPYC, Intel Xeon).", "rough r²SCAN bands, with their saddles and descents, in our DFT code, 52 runs (181 atoms): 215 to 2,849 s each on 4 vCPUs (AMD EPYC, Intel Xeon).", "r²SCAN saddle search and single point, in our DFT code, 6 runs (181 atoms): 212 to 1,005 s each on 8 vCPUs (AMD EPYC, Intel Xeon).", "single points in HSE06, DD-PBE0, HISS, with the search for lower states, in our DFT code, 10 runs (181 atoms): 42 to 55 s each on one H100.", "HSE06 saddle search and single point, in our DFT code, 5 runs (181 atoms): 30 to 38 s each on one H100.", "r²SCAN relaxation and single point, in our DFT code, 5 runs (181 atoms): 265 to 665 s each on 8 vCPUs (AMD EPYC, Intel Xeon).", "HSE06 relaxation and single point, in our DFT code, 5 runs (181 atoms): 24 to 37 s each on one H100.", "the whole cell's rough r²SCAN force constants, by finite differences, in our DFT code, 8 runs (181 atoms): 200 to 266 s each on one H100.", "single points in r²SCAN, HSE06, DD-PBE0, HISS, with the search for lower states, in our DFT code, 2 runs (181 atoms): 47 to 60 s each on one H100."]}